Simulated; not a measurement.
{"material": "amorphous SiO₂/largely crystalline HfO₂ with an oxide layer of Ac", "family": "dipole layers between amorphous silica and largely crystalline hafnia", "design": {"dopant": "Ac", "codopant": null, "share": 50}, "added_cations_1e14_per_cm2": {"Ac": 7.26}, "method": "Learned potentials made this structure. NEP89 quenched the two films, and PET-MAD relaxed them, and then, with every mass set to 25 u, melted the middle of the stack at 5000 K, held it at 3200 K for 4.5 ps, cooled it to 1400 K in 9 ps and then to 100 K, and relaxed it. r²SCAN at 500 eV (PAW, Γ point, dipole correction) then relaxed it for up to 12 steps, towards 0.12 eV/Å. Atoms tagged 0 stayed where the potentials put them, and those tagged 2 moved as one body. The undoped stacks' and crystalline oxides' values were calculated beforehand in the DFT code, with the same PAW files. A threshold shift is the vacuum step of a blank, which is the same stack with a layer of HfO₂, less this stack's.", "check_against_measurements": "This method missed its check: for six elements, differences between mean shifts were 0.32 V off, where 0.25 was allowed and predicting no change gives 0.44. That supports a large change's direction, and not its size. The other quantities are unchecked. No measured shift was compared for Ac.", "limits": "There is no silicon channel, gate metal or fixed charge, and the layer was put at the interface by hand. The potentials have no explicit long-range electrostatics. PET-MAD's energies favour large dipoles more than r²SCAN's do, so it probably exaggerates differences between layers. The slab's free faces can set its gap. The melt's height is fixed by an assumed volume for each oxide, which the added thickness mostly repeats.", "note": "This is one small glass. Its step scatters from glass to glass by 0.6 to 1.2 V, depending on the layer, so only the mean of many is a prediction. A state's shares are as the DFT code divides it among the atoms, and another division would give other shares.", "zero_of_the_shifts": "The blank only adds HfO₂ to HfO₂, which should shift nothing, yet its vacuum step lies 0.26 ± 0.05 V from that of the stack with no layer, for an unknown cause. So the zero of these shifts is unsure by about that much, and those from the blank were mostly more negative than the measured ones.", "threshold_shift_of_all_cells_V": {"mean": -0.705, "standard_error": 0.076, "cells": 128, "mean_from_the_stack_with_no_layer": -0.44}, "r2SCAN": {"vacuum_step_hafnia_less_silica_eV": -1.397, "slab_gap_eV": 3.97, "highest_filled_state_shares": {"O": 0.95, "Si": 0.03, "Hf": 0.0, "Ac": 0.02}, "lowest_empty_state_shares": {"O": 0.42, "Si": 0.0, "Hf": 0.58, "Ac": 0.0}, "threshold_shift_V": 0.252, "largest_force_left_eV_per_angstrom": 0.562, "dopants": {"Ac": {"effective_coordination_number": 6.05, "oxygen_bond_angstrom": 2.56, "share_of_its_oxygens_on_Si": 0.57, "share_of_its_oxygens_on_Hf": 0.65}}, "Si_O_Si_bridges": 36, "oxygens_on_one_Si": 24, "O_O_bonds": 0}, "structure_from_the_learned_potentials": {"cell_angstrom": [10.5, 10.5, 30.0], "elements": "O O O O O O O O O Si O O Si Si O Si Si Si O O O O O O O Si O O O O O Si O O O O O O O O O O Si Si Si O Si O O O Si O O O Si Si O O Si Si Si O Si O Si Si O O Si O Si Si O Hf O O Hf Hf Hf O O Hf Hf O O O O Hf O O O O Hf Hf Hf Hf Hf O O O O Hf Hf O O O Hf O Hf O O O Hf Hf O O Hf O O Hf O Hf O O O Hf Hf O O O O O O Hf O O O O O O O O O O Ac O O Ac O O Ac O O Ac O O Ac Ac O O O Ac Ac O", "tags": "01101110110101000101001000100111001000011100110111111101000100000100111121112212122111121122111111222112222212221121222222121221111122122212111111111111111111111111", "positions_angstrom": [[2.528, 2.356, 8.002], [3.978, 9.06, 9.441], [3.207, 5.565, 12.67], [9.384, 2.866, 5.73], [2.234, 2.592, 16.674], [8.941, 4.554, 15.547], [10.328, 10.33, 17.107], [5.701, 1.542, 8.388], [6.94, 9.606, 13.184], [2.524, 8.48, 9.82], [9.777, 0.232, 5.999], [2.526, 7.755, 11.291], [1.121, 2.605, 8.776], [2.228, 10.149, 13.836], [4.651, 5.591, 5.46], [5.046, 5.304, 8.614], [5.757, 1.38, 6.775], [9.29, 9.526, 10.048], [10.267, 6.33, 7.815], [10.162, 1.923, 15.205], [6.161, 8.542, 8.117], [0.676, 4.146, 8.62], [9.444, 7.289, 18.591], [8.3, 8.687, 6.448], [2.06, 7.514, 8.6], [2.782, 2.344, 6.384], [1.819, 0.349, 12.398], [6.246, 7.569, 5.674], [6.214, 5.723, 7.582], [9.73, 8.0, 10.4], [1.677, 9.853, 9.894], [9.758, 6.479, 10.972], [2.756, 3.814, 5.696], [6.211, 10.37, 6.3], [10.359, 4.114, 13.648], [10.495, 1.789, 7.935], [9.468, 9.701, 8.454], [2.093, 6.323, 6.291], [4.251, 1.66, 6.162], [5.722, 0.641, 11.386], [1.265, 1.977, 10.283], [6.278, 3.74, 12.298], [6.706, 8.83, 6.62], [8.045, 3.649, 6.316], [1.15, 0.478, 10.92], [5.681, 4.402, 14.614], [3.29, 5.213, 6.278], [1.077, 6.799, 13.592], [7.805, 9.965, 10.502], [4.878, 6.647, 9.571], [6.358, 3.115, 13.804], [5.502, 4.222, 9.68], [5.967, 8.389, 10.978], [0.774, 5.94, 11.211], [1.117, 7.121, 7.329], [6.934, 1.83, 17.39], [1.428, 1.684, 5.735], [7.371, 4.934, 5.488], [9.78, 4.975, 8.581], [9.406, 3.226, 14.656], [6.162, 5.963, 5.977], [6.855, 2.518, 6.339], [9.676, 9.382, 6.883], [8.59, 4.231, 7.756], [10.389, 1.69, 6.303], [5.327, 8.204, 9.451], [3.717, 4.89, 7.809], [0.492, 8.458, 6.638], [6.866, 7.251, 15.694], [9.095, 5.372, 9.977], [6.583, 9.83, 11.623], [1.956, 6.502, 12.216], [3.506, 9.314, 24.54], [5.537, 4.951, 16.637], [1.253, 8.606, 19.718], [2.804, 0.886, 14.783], [1.757, 2.913, 24.11], [1.758, 8.162, 24.108], [9.607, 6.013, 14.096], [7.009, 6.873, 24.476], [6.454, 2.828, 20.286], [3.506, 5.498, 23.009], [5.257, 8.161, 24.108], [7.206, 8.778, 15.998], [7.205, 0.934, 16.061], [3.439, 4.945, 16.116], [6.909, 5.42, 20.883], [0.01, 0.249, 23.009], [5.476, 1.409, 18.006], [2.814, 9.446, 17.037], [0.005, 4.064, 24.534], [5.256, 9.629, 22.72], [2.288, 4.305, 17.885], [5.277, 1.21, 20.0], [5.11, 4.366, 20.326], [1.594, 0.636, 16.622], [9.367, 5.735, 17.265], [3.467, 5.416, 20.939], [0.008, 6.874, 24.476], [3.508, 1.624, 24.482], [1.758, 4.378, 22.718], [8.646, 6.395, 20.27], [5.657, 8.638, 20.746], [8.759, 9.632, 22.716], [1.759, 1.651, 22.528], [8.76, 6.903, 22.522], [8.757, 2.911, 24.103], [0.008, 9.316, 24.534], [1.91, 1.823, 20.386], [7.004, 4.062, 24.529], [5.254, 1.65, 22.522], [7.008, 1.622, 24.473], [1.95, 6.78, 20.356], [2.998, 9.466, 19.132], [5.257, 6.9, 22.525], [1.224, 3.397, 19.402], [5.255, 2.912, 24.103], [8.756, 4.381, 22.715], [8.763, 1.653, 22.52], [0.006, 5.497, 23.008], [1.76, 6.9, 22.525], [7.007, 0.246, 23.007], [4.622, 4.708, 18.423], [3.507, 4.065, 24.536], [6.713, 0.016, 20.921], [7.006, 5.498, 23.008], [3.507, 0.247, 23.014], [7.57, 6.693, 14.333], [2.302, 6.305, 18.455], [3.351, 9.003, 13.906], [5.072, 9.642, 19.136], [8.144, 1.46, 18.448], [1.76, 9.626, 22.716], [8.758, 8.164, 24.104], [0.066, 0.836, 20.727], [3.507, 6.873, 24.48], [0.007, 1.623, 24.48], [5.255, 4.379, 22.714], [3.831, 2.736, 20.234], [7.008, 9.314, 24.533], [8.772, 4.823, 18.948], [0.968, 9.721, 14.774], [3.699, 7.985, 20.434], [2.021, 0.741, 18.67], [5.718, 6.084, 12.546], [8.84, 6.434, 12.274], [10.076, 0.102, 11.014], [6.765, 2.362, 10.157], [0.051, 5.887, 20.881], [3.45, 0.286, 20.812], [2.066, 7.295, 15.926], [0.728, 5.043, 16.906], [7.221, 6.198, 16.921], [9.013, 10.171, 15.046], [9.962, 7.139, 15.735], [7.947, 2.72, 14.014], [5.255, 10.236, 15.114], [8.861, 2.83, 20.26], [7.429, 8.019, 20.183], [5.254, 6.97, 15.564], [5.26, 1.978, 14.133], [9.411, 9.682, 19.18], [2.973, 3.349, 14.433], [6.75, 3.405, 17.001]]}, "structure_after_r2SCAN": {"cell_angstrom": [10.5, 10.5, 30.0], "elements": "O O O O O O O O O Si O O Si Si O Si Si Si O O O O O O O Si O O O O O Si O O O O O O O O O O Si Si Si O Si O O O Si O O O Si Si O O Si Si Si O Si O Si Si O O Si O Si Si O Hf O O Hf Hf Hf O O Hf Hf O O O O Hf O O O O Hf Hf Hf Hf Hf O O O O Hf Hf O O O Hf O Hf O O O Hf Hf O O Hf O O Hf O Hf O O O Hf Hf O O O O O O Hf O O O O O O O O O O Ac O O Ac O O Ac O O Ac O O Ac Ac O O O Ac Ac O", "tags": "01101110110101000101001000100111001000011100110111111101000100000100111121112212122111121122111111222112222212221121222222121221111122122212111111111111111111111111", "positions_angstrom": [[2.528, 2.356, 8.002], [3.93, 9.11, 9.446], [2.861, 5.641, 12.617], [9.384, 2.866, 5.73], [1.689, 3.13, 16.728], [8.514, 4.976, 15.543], [9.735, 10.745, 17.087], [5.701, 1.542, 8.388], [7.554, 9.608, 12.81], [2.462, 8.539, 9.813], [9.777, 0.232, 5.999], [2.379, 7.848, 11.293], [1.121, 2.605, 8.776], [1.828, 10.518, 13.955], [4.651, 5.591, 5.46], [5.046, 5.304, 8.614], [5.757, 1.38, 6.775], [9.142, 9.59, 10.01], [10.267, 6.33, 7.815], [9.837, 2.366, 15.412], [6.161, 8.542, 8.117], [0.676, 4.146, 8.62], [8.832, 7.937, 18.5], [8.3, 8.687, 6.448], [2.06, 7.514, 8.6], [2.782, 2.344, 6.384], [1.649, 0.492, 12.392], [6.246, 7.569, 5.674], [6.214, 5.723, 7.582], [9.446, 8.052, 10.402], [1.605, 9.909, 9.871], [9.501, 6.521, 10.926], [2.756, 3.814, 5.696], [6.211, 10.37, 6.3], [9.931, 4.388, 13.674], [10.495, 1.789, 7.935], [9.468, 9.701, 8.454], [2.093, 6.323, 6.291], [4.251, 1.66, 6.162], [5.633, 0.542, 11.517], [1.202, 2.026, 10.288], [5.998, 3.655, 12.375], [6.706, 8.83, 6.62], [8.045, 3.649, 6.316], [1.031, 0.515, 10.902], [5.183, 4.624, 14.536], [3.29, 5.213, 6.278], [0.729, 7.014, 13.51], [7.641, 10.14, 10.194], [4.783, 6.705, 9.472], [5.947, 3.257, 13.954], [5.482, 4.366, 9.818], [5.981, 8.383, 10.91], [0.54, 6.068, 11.156], [1.117, 7.121, 7.329], [6.508, 2.401, 17.402], [1.428, 1.684, 5.735], [7.371, 4.934, 5.488], [9.78, 4.975, 8.581], [9.008, 3.595, 14.776], [6.162, 5.963, 5.977], [6.855, 2.518, 6.339], [9.676, 9.382, 6.883], [8.59, 4.231, 7.756], [10.389, 1.69, 6.303], [5.28, 8.251, 9.423], [3.717, 4.89, 7.809], [0.492, 8.458, 6.638], [6.278, 7.616, 15.371], [8.986, 5.36, 9.91], [6.653, 9.817, 11.515], [1.664, 6.644, 12.195], [2.9, 10.05, 24.493], [5.029, 5.433, 16.526], [0.622, 9.214, 19.723], [2.225, 1.358, 14.841], [1.151, 3.649, 24.063], [1.152, 8.898, 24.06], [9.152, 6.337, 14.027], [6.403, 7.609, 24.429], [5.852, 3.507, 20.244], [2.9, 6.234, 22.962], [4.651, 8.897, 24.061], [6.488, 9.177, 15.627], [6.769, 1.264, 16.282], [2.924, 5.383, 16.131], [6.322, 6.109, 20.85], [-0.595, 0.984, 22.962], [4.978, 2.054, 17.956], [2.242, 10.025, 17.088], [-0.601, 4.8, 24.486], [4.65, 10.364, 22.673], [1.704, 4.858, 17.844], [4.676, 1.93, 19.937], [4.549, 5.07, 20.266], [0.85, 1.257, 16.542], [8.787, 6.369, 17.187], [2.88, 6.084, 20.904], [-0.598, 7.61, 24.429], [2.902, 2.36, 24.435], [1.152, 5.114, 22.671], [8.038, 7.089, 20.165], [5.028, 9.353, 20.664], [8.153, 10.368, 22.669], [1.153, 2.387, 22.481], [8.155, 7.639, 22.475], [8.151, 3.647, 24.056], [-0.598, 10.052, 24.487], [1.298, 2.474, 20.319], [6.398, 4.798, 24.482], [4.648, 2.385, 22.475], [6.402, 2.358, 24.426], [1.348, 7.402, 20.283], [2.322, 10.125, 19.126], [4.651, 7.636, 22.477], [0.558, 4.035, 19.398], [4.65, 3.648, 24.056], [8.151, 5.117, 22.668], [8.157, 2.388, 22.473], [-0.599, 6.233, 22.961], [1.154, 7.636, 22.477], [6.402, 0.982, 22.96], [4.276, 5.457, 18.381], [2.901, 4.801, 24.488], [6.064, 0.703, 20.872], [6.4, 6.234, 22.96], [2.901, 0.983, 22.966], [7.039, 6.927, 14.099], [1.768, 6.88, 18.433], [2.936, 9.404, 14.266], [4.425, 10.319, 19.015], [7.656, 2.132, 18.537], [1.154, 10.362, 22.669], [8.153, 8.9, 24.057], [-0.527, 1.522, 20.78], [2.901, 7.609, 24.432], [-0.598, 2.359, 24.432], [4.649, 5.115, 22.666], [3.205, 3.438, 20.027], [6.402, 10.05, 24.486], [8.116, 5.52, 18.884], [0.456, 10.129, 14.728], [3.083, 8.66, 20.4], [1.259, 1.337, 18.662], [5.452, 5.988, 12.226], [8.481, 6.402, 12.14], [9.954, 0.147, 10.956], [6.615, 2.303, 10.311], [-0.568, 6.545, 20.84], [2.864, 0.988, 20.773], [1.562, 7.842, 15.878], [0.157, 5.618, 16.93], [6.725, 6.715, 16.702], [8.447, 10.523, 14.913], [9.399, 7.623, 15.56], [7.566, 2.927, 14.251], [4.544, 10.722, 15.945], [8.347, 3.584, 20.263], [6.774, 8.697, 20.1], [4.692, 7.241, 15.393], [4.868, 2.14, 14.363], [8.849, 10.378, 19.179], [2.556, 3.769, 14.401], [6.334, 3.923, 16.896]]}, "run_times": ["melt and quench of 2 cells with the learned potential PET-MAD, 64 runs (164 atoms): 2,915 to 5,634 s each on 4 vCPUs (AMD EPYC, Intel Xeon).", "r²SCAN relaxation, 128 runs (164 atoms): 361 to 2,056 s each on 16 vCPUs (AMD EPYC, Intel Xeon).", "HSE06 single point, 4 runs (164 atoms): 862 to 1,192 s each on 16 vCPUs (AMD EPYC)."]}